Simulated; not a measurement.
{"formula": "Cu2CdSiTe4", "space_group": "I-42m", "property": "dielectric response", "method": {"name": "r²SCAN perturbation theory for the field, and r²SCAN+rVV10 finite displacements for the vibrations, at 0 K", "program": "dft", "known_error": "In our tests against measurements, in r²SCAN, electronic permittivities were typically 5% off (81 crystals)."}, "notes": ["The values leave out spin–orbit coupling.", "The remaining notes are on the crystal's structure and ground state.", "r²SCAN+rVV10 puts Cu's and Ag's filled d levels too high, so such a compound's gap is typically 0.6 to 1.1 eV too narrow, and can close.", "With spin–orbit coupling a gap in r²SCAN+rVV10 is usually too narrow, so it needn't be nearer the real one than the gap without."], "caution": "Some of these results are doubtful; see the notes after them.", "structure": {"cell": {"a": 6.117, "c": 11.784}, "sites": [["Cu", "4d", 0, 0.5, 0.25], ["Cd", "2a", 0, 0, 0], ["Si", "2b", 0, 0, 0.5], ["Te", "8i", 0.2299, 0.2299, 0.3651]], "relaxed_in": "r²SCAN+rVV10", "starting_structure": "a calculated one from the Materials Project"}, "values": {"static_permittivity": null, "electronic_permittivity": null, "ionic_permittivity": null, "refractive_index": null, "principal_refractive_indices": null, "birefringence": null, "reflectance_below_the_gap": null, "electronic_polarisability_Å3_per_formula_unit": null, "static_permittivity_tensor": null, "electronic_permittivity_tensor": null, "born_charges_e": null, "infrared_active_frequencies_cm-1": null, "permittivity_that_each_adds": null, "other_optical_frequencies_cm-1": null, "highest_polar_longitudinal_frequency_cm-1": null}, "ground_state": {"method": "r²SCAN+rVV10", "program": "dft", "energy_above_hull_meV_per_atom": 6, "magnetic_order": "none"}, "notes_on_the_results": {"notes": ["The numbers that follow are only as calculated, and are too unsure to count as results. The response to a field didn't converge with the k-points. The DFT code puts the error of ε∞ at 0.65.", "Electronic permittivity ε∞, with the ions held: 10.57 in the plane of a and b and 11.25 along c, with a mean of 10.79. Well below the gap and above the vibrations, the mean gives a refractive index of 3.285, and the birefringence is 0.103, with the higher index for a field along c.", "Born charges in e, as means over directions: Cu +0.79, Cd +2.35 (principal values +1.92, +2.56 and +2.56), Si +2.16 (principal values +2.02, +2.02 and +2.43), Te −1.52 (principal values −2.20, −1.41 and −0.95).", "Static permittivity, with the ions free and the cell held: 12.6 in the plane of a and b and 12.4 along c, with a mean of 12.5. Of the 1.74 that the ions add to the mean permittivity, 0.62 comes from the vibration at 136 cm⁻¹ (kinetic energy 46% Cd, 30% Te and 23% Cu), 0.27 from that at 323 cm⁻¹ (88% Si and 11% Te) and 0.16 from that at 42 cm⁻¹ (49% Te, 31% Cd and 20% Cu). The polar vibrations' mean frequency, weighted by what each adds and taken over inverse squares, is 105 cm⁻¹.", "Optical vibrations at Γ, without the longitudinal shift, in cm⁻¹: 42* (×2), 65, 69*, 83* (×2), 134, 136, 136* (×2), 143*, 150, 161*, 163* (×2), 173, 177* (×2), 323* (×2), 356*. Those marked * are infrared-active. The lowest optical vibration's kinetic energy is 49% Te, 31% Cd and 20% Cu, and the highest one's 90% Si. With the field that a long polar wave brings, the highest frequency in any direction is 363 cm⁻¹."]}, "run_times": {"this_property": ["r²SCAN+rVV10 finite-difference Γ-point phonons with their ground state (8 atoms, 200 k-points): 5.6 min on 16 vCPUs (AMD EPYC).", "r²SCAN DFPT permittivity and Born charges with their ground state (8 atoms, 200 k-points, 800-point k-mesh for the field's response in a reduced basis): 5.6 min on 16 vCPUs (AMD EPYC).", "r²SCAN DFPT permittivity and Born charges with their ground state (8 atoms, 800 k-points, 1,920-point k-mesh for the field's response in a reduced basis): 10 min on 32 vCPUs (AMD EPYC).", "Together these used 8.4 vCPU-hours."]}}